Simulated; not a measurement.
{"formula": "Ba2Zn3", "space_group": "Cmce", "property": "optical response and colour of a metal", "method": {"name": "r²SCAN", "program": "dft", "known_error": "In our tests on 21 metals, its reflectance near 633 nm missed the measured one by 4 percentage points in the median, but by 19 to 28 in copper, TiN and AuAl₂, and in an earlier test by 38 in VN."}, "notes": ["The spectrum is that of independent particles, without local fields or spin–orbit coupling. The free electrons' damping isn't calculated, but taken as 0.1 eV. The transitions between bands are smeared by 0.1 eV, and their lifetimes, which would smooth peaks and dips, are left out.", "A reflectance is a flat surface's at normal incidence, and the colour is that of its mirror reflection in daylight. They and ε are means over polarisations. The film is free-standing and has that mean ε, and the sunlight is AM1.5G. The sphere is far smaller than the wavelength, and a value for a range is a mean over photon energy. The dip is the lowest clear local minimum from 390 to 750 nm, and its place is only rough.", "The lowest plasmon is taken as the first energy at which ε₁ rises through zero with an ε₂ under 2, or under 5 if that zero is sharp. The strongest peak of energy loss can lie far higher. Over 8 eV ε₁ often grazes zero, so the plasmon can be many eV wide, and another zero could have counted. Its energy hasn't been tested against measurement."], "caution": "The crystal's structure or ground state is in some doubt; see the notes after the results.", "values": {"unscreened_plasma_energy_of_free_electrons_eV": 3.02, "least_unscreened_plasma_energy_over_polarisations_eV": 2.47, "polarisation_of_plasmon_and_onset": "along a", "lowest_plasmon_eV": 8.96, "interband_onset_eV": null, "reflectance_percent": {"450 nm": 57, "550 nm": 54, "633 nm": 56, "650 nm": 56}, "permittivity_at_633_nm": {"ε1": -3.8, "ε2": 15}, "dip_in_reflectance": {"wavelength_nm": 520, "reflectance_percent": 54}, "interband_ε2": {"0.5 eV": 70, "0.75 eV": 53, "1 eV": 44, "1.25 eV": 25, "1.5 eV": 18, "2 eV": 15, "3 eV": 9.4, "5 eV": 3.6}, "plasmonic_quality_−ε1/ε2_at_633_nm": 0.25, "colour_CIELAB": {"L*": 79, "a*": 3, "b*": -2, "C*": 3}, "sunlight_absorbed_by_an_opaque_piece_percent": 38, "daylight_through_a_10_nm_film_percent": 30, "width_of_hyperbolic_range_eV": 0.0, "absorption_of_a_small_sphere_in_water_um2_per_um3": {"400 to 700 nm": 20, "700 to 1350 nm": 5.8}, "mean_interband_ε2_from_800_to_2500_nm": 40}, "structure": {"cell": {"a": 5.376, "b": 11.822, "c": 8.862}, "sites": [["Ba", "8f", 0, 0.1662, 0.4004], ["Zn", "4a", 0, 0, 0], ["Zn", "8e", 0.25, 0.4188, 0.25]], "relaxed_in": "r²SCAN", "starting_structure": "a calculated one from the Alexandria database"}, "ground_state": {"method": "r²SCAN", "program": "dft", "energy_above_hull_meV_per_atom": 62, "magnetic_order": "none"}, "notes_on_the_results": {"notes": ["The free electrons' plasma energy is 3.02 eV (3.8 along a, 2.5 along b and 2.6 along c). The plasmon is given for light polarised along a, where the crystal conducts best. With the transitions between bands, the lowest plasmon lies at 8.96 eV, where that polarisation's ε₁ rises through zero and ε₂, with the free electrons' part, is 0.66.", "For light polarised along a, the ε₂ of the transitions between bands is already over 1 at 0.3 eV, the lowest energy that is looked at, so no onset is given. A clear window, in which it stays under 1 just above the plasmon, is looked for only where the plasmon lies under 5 eV.", "At 633 nm, by axis, ε is −7.7 + 14i along a, 2.0 + 18i along b and −5.6 + 13i along c. Depending on the polarisation, it reflects 61% along a, 50% along b and 57% along c, a contrast of 11 points.", "The absorption of a small sphere of it in water has no strong, clear peak between 0.5 and 5 eV, but rises to 149 μm² per μm³ by 5 eV. The sphere's plasmon needs ε₁ near −3.5 and a small ε₂.", "From 1.64 eV to 2.03 eV, ε₁ is negative for one polarisation and positive for another. But to count as hyperbolic it has to be larger in size than ε₂ in both, and no such range is 0.05 eV wide. Within that stretch it comes nearest at 1.92 eV, where ε is −8.0 + 14i along a, 2.3 + 17i along b and −6.3 + 13i along c.", "The remaining notes are on the crystal's structure and ground state.", "The crystal lies 62 meV per atom above another structure of this formula, one from Alexandria in space group Immm."]}, "run_times": {"this_property": ["r²SCAN single point with independent-particle optics (10 atoms, 240 k-points, 120-point k-mesh for the optics, 156 bands, k·p interpolation between the k-points): 3.0 min on 4 vCPUs (Intel Xeon)."]}}